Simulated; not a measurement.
{"material": "Hf0.5Zr0.5O2 with Si on 6.25% of the cation sites, as a (001) film at +2% biaxial strain", "series": ["Hf0.5Zr0.5O2 with 2 Si on cation sites, in a cell of 32 formula units, as a (001) film: the strain changes", "Fluorite oxides with 2 Si on cation sites, in a cell of 32 formula units, as a (001) film at +2% strain: the host changes", "Hf0.5Zr0.5O2 with 2 X on cation sites, in a cell of 32 formula units, as a (001) film at +2% strain: the element X changes", "Hf0.5Zr0.5O2 with n Si on cation sites, in a cell of 32 formula units, as a (001) film at +2% strain: the number n changes"], "method": "Plane-wave PAW DFT in our DFT code, with static nuclei, in a neutral periodic cell of 32 formula units, Hf15Zr15Si2O64. Structures were searched with the learned potential PET-MAD, which also proposed the steps, and relaxed on r²SCAN+rVV10's forces at the k-point (¼, ¼, ¼). Values in r²SCAN, PBEsol and LDA are each relaxed again in that functional, on its own lattice, and HSE06's are single points on the r²SCAN+rVV10 structures. Energies, gaps and charges are taken on four k-points that include Γ, after a search for lower electronic states, which also tries spin in the main method, and in the others if the gap is narrow. A gap is between the last filled and the first empty level there, a defect's included. The smooth cutoff is centred at 570 eV, or 510 eV in HSE06. The film is a bulk cell with no surfaces, whose plane is held at this strain from the same composition's stress-free polar phase (positive is tensile). It can stretch and shear out of that plane. The polar phase's long axis is a, its polar and spacer layers alternate along b, and its polar axis is c. Space groups are those of the pure oxides. Each phase was tested for a plateau by relaxing its atoms further, towards 0.001 eV/Å, and then its cell if they moved, and any fall of over 0.5 meV per formula unit was kept. The cations are in one fixed quasi-random arrangement. Coordinations are Hoppe's effective ones, with their weighted bond lengths. The search for the tetragonal phase leans against forms in which Hf and Zr lose their eighth bond, and of two searches for a sevenfold phase, one that keeps it whole is preferred to one that half collapses. Each rival phase is clamped to the same plane, in the lowest of the orientations that fit it best. The polar phase has the film's named orientation, and is listed again in its own lowest one, which is the fair match for its rivals. Lattices are in the first one's axes. The orientations that are tried follow the pure phase's shape and symmetry, so with dopants or vacancies an untried one can lie lower. The other methods keep the main one's orientations, which needn't be their lowest, as the functionals differ in how far they favour a denser one. A phase that wasn't found may last in an orientation that fits less well. Two cells' levels are lined up by the mean electrostatic potential at their O atoms. There is no vibrational, surface or interface energy.", "known_errors": ["The checks against measurements give mean differences, for r²SCAN+rVV10 unless another method is named. Our marks were set beforehand. A value's is in brackets, and changes between compositions or stresses have to be within 50% of their size, with 80% going the right way.", "The polar phase's lattice constants, against measured ones of HfO2 with Ce, Y or Zr and of ZrO2: 0.6% off on 16 values (mark 1%). This met our marks.", "The HSE06 gap, against a film of Hf0.5Zr0.5O2: 6% too high on 1 value (mark 10%). This met our marks.", "The tetragonal phase's energy over the monoclinic's at 0 K, against the heats of that change in hot HfO2 and ZrO2: 28% too high on 2 values (mark 30%); the change is 98% off. This missed our marks.", "Whether the dopants with which one lab found a high remanent polarisation (Y, La, Sr, Ba, Nd, Sm and Er) favour polar over monoclinic HfO2, at 6.25%, more than those with a low one (Al, Ga, In, Mg, Co and Ni): 42 of 42 pairs go the right way. This met our marks. The order within either group wasn't tested.", "Which way HfO2's phases move with more Y, Sr, Ba, Mg or Ce, against experiment: 5 of 6 go the right way. This met our marks. The wrong one is Mg's.", "Other dopants weren't checked, nor the effects of vacancies or strain.", "VASP's r²SCAN+rVV10 differs by 6% on 23 energies (of 36 meV per formula unit on average).", "In undoped crystals, on 33 energies (of 47 meV per formula unit on average), the differences from the RPA are 6% for r²SCAN+rVV10, 33% for r²SCAN, 13% for PBEsol, 35% for LDA and 50% for HSE06.", "A doped cell's stress-free phases are searched twice, the second time harder. So a lower form may remain.", "Another quasi-random arrangement of the dopants changed 84 energies between phases by 24% on average, and 28 meV per formula unit at most."], "doubts": ["Some of these results are doubtful; see the notes after them."], "energy_over_the_monoclinic_phase_meV_per_formula_unit": {"antipolar orthorhombic (Pbca)": {"r²SCAN+rVV10": 95.4, "r²SCAN": 118.0, "PBEsol": 109.9, "LDA": 95.3, "HSE06": 127.6, "methods_agree_on_the_sign": "yes"}, "tetragonal (P4₂/nmc)": {"r²SCAN+rVV10": 32.5, "r²SCAN": 44.5, "PBEsol": 46.9, "LDA": 38.8, "HSE06": 52.8, "methods_agree_on_the_sign": "yes"}, "best-oriented polar": {"r²SCAN+rVV10": 50.7, "PBEsol": 66.2, "LDA": 62.2, "HSE06": 66.6, "methods_agree_on_the_sign": "yes among these, but there is no value in r²SCAN"}}, "lowest_of_these": {"r²SCAN+rVV10": "monoclinic", "r²SCAN": "monoclinic", "PBEsol": "monoclinic", "LDA": "monoclinic", "HSE06": "monoclinic"}, "phases": {"polar orthorhombic (Pca2₁)": {"search": "PET-MAD relaxed 1 start, of which 0 kept this phase, and r²SCAN+rVV10 refined 1.", "not_found": "In r²SCAN+rVV10 it distorted past our own limits for counting it as that phase, or changed its variant. It ended 0.35 Å rms from the pure polar phase, with 4 atoms over 0.7 Å from its sites, and 39% of the way to the monoclinic phase. That end lies at +57.1 meV per formula unit from the monoclinic phase."}, "monoclinic (P2₁/c)": {"search": "PET-MAD relaxed 26 starts, of which 26 kept this phase, and r²SCAN+rVV10 refined 3.", "r²SCAN+rVV10": {"a_b_c_A": [5.4, 5.123, 5.105], "angles_deg": [90.2, 99.6, 90.0], "volume_per_cation_site_A3": 34.81, "by_element": {"Si": {"coordination": 4.4, "bond_A": 1.72, "bader_charge_e": 3.29}, "Hf": {"coordination": 6.4, "bond_A": 2.119, "bader_charge_e": 2.72}, "Zr": {"coordination": 6.4, "bond_A": 2.132, "bader_charge_e": 2.68}, "O": {"coordination": 3.1, "bond_A": 2.079, "bader_charge_e": -1.37}}, "mean_stress_in_the_plane_GPa": 2.4}, "r²SCAN": {"a_b_c_A": [5.426, 5.135, 5.118], "angles_deg": [90.3, 99.7, 90.0]}, "PBEsol": {"a_b_c_A": [5.388, 5.118, 5.103], "angles_deg": [90.2, 99.9, 90.0]}, "LDA": {"a_b_c_A": [5.331, 5.079, 5.062], "angles_deg": [90.2, 99.9, 90.0]}, "gap_eV": {"r²SCAN+rVV10": 4.44, "r²SCAN": 4.42, "PBEsol": 3.85, "LDA": 3.83, "HSE06": 5.57}}, "antipolar orthorhombic (Pbca)": {"search": "PET-MAD relaxed 25 starts, of which 25 kept this phase, and r²SCAN+rVV10 refined 2.", "r²SCAN+rVV10": {"a_b_c_A": [5.4, 5.123, 4.916], "volume_per_cation_site_A3": 34.0, "by_element": {"Si": {"coordination": 3.9, "bond_A": 1.677, "bader_charge_e": 3.27}, "Hf": {"coordination": 6.7, "bond_A": 2.145, "bader_charge_e": 2.73}, "Zr": {"coordination": 6.6, "bond_A": 2.156, "bader_charge_e": 2.69}, "O": {"coordination": 3.1, "bond_A": 2.089, "bader_charge_e": -1.37}}, "mean_stress_in_the_plane_GPa": 7.7}, "r²SCAN": {"a_b_c_A": [5.426, 5.135, 4.93]}, "PBEsol": {"a_b_c_A": [5.388, 5.118, 4.91]}, "LDA": {"a_b_c_A": [5.331, 5.079, 4.868]}, "gap_eV": {"r²SCAN+rVV10": 4.14, "r²SCAN": 4.14, "PBEsol": 3.61, "LDA": 3.59, "HSE06": 5.27}}, "tetragonal (P4₂/nmc)": {"search": "PET-MAD relaxed 25 starts, of which 21 kept this phase, and r²SCAN+rVV10 refined 4.", "r²SCAN+rVV10": {"a_b_c_A": [5.4, 5.123, 4.995], "angles_deg": [89.9, 84.7, 90.0], "volume_per_cation_site_A3": 34.4, "by_element": {"Si": {"coordination": 4.0, "bond_A": 1.673, "bader_charge_e": 3.31}, "Hf": {"coordination": 6.0, "bond_A": 2.115, "bader_charge_e": 2.73}, "Zr": {"coordination": 6.3, "bond_A": 2.14, "bader_charge_e": 2.69}, "O": {"coordination": 2.9, "bond_A": 2.071, "bader_charge_e": -1.37}}, "mean_stress_in_the_plane_GPa": 6.2, "rms_shift_from_the_pure_phase_A": 0.31, "share_of_Hf_and_Zr_with_eight_bonds_of_those_that_vacancies_allow": 0.13}, "r²SCAN": {"a_b_c_A": [5.426, 5.135, 5.024], "angles_deg": [89.9, 83.7, 90.0]}, "PBEsol": {"a_b_c_A": [5.388, 5.118, 5.006], "angles_deg": [90.0, 83.6, 90.0]}, "LDA": {"a_b_c_A": [5.331, 5.079, 4.952], "angles_deg": [90.0, 84.4, 90.0]}, "gap_eV": {"r²SCAN+rVV10": 4.56, "r²SCAN": 4.54, "PBEsol": 4.0, "LDA": 4.02, "HSE06": 5.73}}, "best-oriented polar": {"search": "PET-MAD relaxed 18 starts, of which 16 kept this phase, and r²SCAN+rVV10 refined 2.", "r²SCAN+rVV10": {"a_b_c_A": [5.4, 5.123, 4.973], "angles_deg": [89.5, 90.4, 90.0], "volume_per_cation_site_A3": 34.39, "by_element": {"Si": {"coordination": 4.8, "bond_A": 1.734, "bader_charge_e": 3.31}, "Hf": {"coordination": 6.1, "bond_A": 2.111, "bader_charge_e": 2.73}, "Zr": {"coordination": 6.3, "bond_A": 2.134, "bader_charge_e": 2.69}, "O": {"coordination": 2.9, "bond_A": 2.077, "bader_charge_e": -1.37}}, "mean_stress_in_the_plane_GPa": 4.4}, "PBEsol": {"a_b_c_A": [5.388, 5.118, 4.967], "angles_deg": [89.6, 90.4, 90.0]}, "LDA": {"a_b_c_A": [5.331, 5.079, 4.92], "angles_deg": [89.8, 90.3, 90.0]}, "gap_eV": {"r²SCAN+rVV10": 4.54, "PBEsol": 3.99, "LDA": 3.95, "HSE06": 5.69}}, "non-polar orthorhombic (Pbcn)": {"not_found": "It wasn't found without stress, so it wasn't tried as a film."}}, "r²SCAN+rVV10_structure_of_the_polar_start's_end": {"cell_A": [[10.8, 0.0, 0.0], [0.0, 10.246, 0.0], [-0.716, 0.054, 9.981]], "fractional_positions": {"Si": "0.0440 0.9593 0.9737; 0.2233 0.4789 0.2617", "Hf": "0.0233 0.0201 0.5115; 0.9835 0.2610 0.7820; 0.0119 0.5119 0.4842; 0.9870 0.7844 0.2719; 0.2732 0.2393 0.5051; 0.2572 0.7271 0.4767; 0.4806 0.2504 0.2542; 0.4794 0.2728 0.7740; 0.5300 0.5170 0.0064; 0.5067 0.5076 0.4870; 0.4904 0.7753 0.2676; 0.7361 0.9883 0.7719; 0.7573 0.2404 0.9931; 0.7765 0.2382 0.5109; 0.7768 0.7426 0.0090", "Zr": "0.9782 0.2385 0.2428; 0.0221 0.5158 0.0139; 0.9806 0.7383 0.7415; 0.2293 0.0159 0.2482; 0.2425 0.9766 0.7649; 0.2588 0.2465 0.0106; 0.2217 0.5036 0.7448; 0.2813 0.7224 0.0105; 0.5037 0.0158 0.9907; 0.5210 0.0170 0.5081; 0.4779 0.7390 0.7392; 0.7301 0.0210 0.2415; 0.7406 0.4841 0.2744; 0.7285 0.5108 0.7467; 0.7580 0.7436 0.4900", "O": "0.1415 0.1647 0.1398; 0.1116 0.1464 0.3831; 0.1817 0.1093 0.6241; 0.0805 0.0977 0.8944; 0.0718 0.4141 0.1914; 0.1847 0.4107 0.4156; 0.0633 0.4002 0.6546; 0.1499 0.3739 0.8981; 0.2015 0.5827 0.1230; 0.1037 0.6411 0.3588; 0.1338 0.6405 0.6147; 0.1126 0.6317 0.8755; 0.0586 0.9274 0.1371; 0.1494 0.8893 0.3894; 0.0675 0.8994 0.6759; 0.1680 0.8781 0.9285; 0.3838 0.1163 0.1280; 0.3591 0.1037 0.3804; 0.4288 0.1417 0.6246; 0.3456 0.1215 0.8750; 0.3095 0.3608 0.1910; 0.4296 0.3377 0.4279; 0.3131 0.3489 0.6787; 0.4177 0.3549 0.9467; 0.4474 0.6591 0.1077; 0.3396 0.5865 0.3481; 0.3827 0.6077 0.6053; 0.3636 0.6025 0.8684; 0.3127 0.8505 0.1744; 0.4129 0.8419 0.4311; 0.3092 0.8370 0.6537; 0.4063 0.8624 0.8971; 0.6269 0.1536 0.1161; 0.6124 0.1456 0.3716; 0.6818 0.1034 0.6110; 0.5988 0.1347 0.8629; 0.5650 0.4093 0.1849; 0.6739 0.4025 0.4430; 0.5588 0.4134 0.6695; 0.6576 0.3957 0.9074; 0.6940 0.6044 0.1110; 0.6046 0.6351 0.3619; 0.6331 0.6426 0.6154; 0.6110 0.6482 0.8722; 0.5621 0.9182 0.1646; 0.6538 0.8919 0.4040; 0.5641 0.9022 0.6790; 0.6733 0.9041 0.9397; 0.8692 0.1157 0.1230; 0.8637 0.1119 0.3766; 0.9331 0.1471 0.6188; 0.8381 0.1383 0.8509; 0.8187 0.3522 0.1619; 0.9103 0.3618 0.4047; 0.8176 0.3511 0.6817; 0.9167 0.3597 0.9385; 0.9483 0.6665 0.1086; 0.8618 0.6252 0.3605; 0.8875 0.6071 0.6134; 0.8603 0.6199 0.8714; 0.8132 0.8511 0.1842; 0.9166 0.8599 0.4396; 0.8128 0.8392 0.6723; 0.9237 0.8783 0.9075"}}, "notes_on_the_results": {"doubts": ["The cell that is listed as tetragonal is so only on average. It has distorted with the cell's own period, and only 13% of the Hf and Zr that could have eight bonds keep them. An undistorted tetragonal phase would lie higher.", "In r²SCAN, the best-oriented polar phase distorted past our own limits for counting it as that phase. It ended 0.31 Å rms from the pure polar phase, with 4 atoms over 0.7 Å from its sites, and 47% of the way to the Pbcn phase."]}, "run_times": ["one phase's search with PET-MAD, and its r²SCAN+rVV10 relaxations in our DFT code, 5 runs (96 atoms): 204 to 823 s each on 4 vCPUs (AMD EPYC).", "one phase's search with PET-MAD, and its r²SCAN+rVV10 relaxations in our DFT code, 5 runs (96 atoms): 282 to 672 s each on 8 vCPUs (AMD EPYC).", "tighter r²SCAN+rVV10 relaxations of the phases in our DFT code, 5 runs (96 atoms): 65 to 317 s each on 8 vCPUs (AMD EPYC, Intel Xeon).", "one phase's r²SCAN+rVV10 relaxations in our DFT code as a clamped film, with starts and steps from PET-MAD, 5 runs (96 atoms): 174 to 871 s each on 8 vCPUs (AMD EPYC, Intel Xeon).", "r²SCAN+rVV10 single points in our DFT code, with a search for lower electronic states and Bader charges (96 atoms): 1,507 s on 8 vCPUs (Intel Xeon).", "the phases, bands and saddle relaxed again in r²SCAN, in our DFT code, with steps from PET-MAD (96 atoms): 378 s on 8 vCPUs (Intel Xeon).", "tighter r²SCAN relaxations of the phases in our DFT code (96 atoms): 301 s on 8 vCPUs (Intel Xeon).", "r²SCAN single points in our DFT code, with a search for lower electronic states (96 atoms): 518 s on 8 vCPUs (Intel Xeon).", "the phases, bands and saddle relaxed again in PBEsol, in our DFT code, with steps from PET-MAD (96 atoms): 219 s on 8 vCPUs (AMD EPYC).", "tighter PBEsol relaxations of the phases in our DFT code (96 atoms): 308 s on 8 vCPUs (Intel Xeon).", "PBEsol single points in our DFT code, with a search for lower electronic states (96 atoms): 121 s on 8 vCPUs (Intel Xeon).", "the phases, bands and saddle relaxed again in LDA, in our DFT code, with steps from PET-MAD (96 atoms): 341 s on 8 vCPUs (Intel Xeon).", "tighter LDA relaxations of the phases in our DFT code (96 atoms): 223 s on 8 vCPUs (Intel Xeon).", "LDA single points in our DFT code, with a search for lower electronic states (96 atoms): 113 s on 8 vCPUs (Intel Xeon).", "HSE06 single points in our DFT code, with a search for lower electronic states (96 atoms): 1,692 s on 16 vCPUs (Intel Xeon)."]}